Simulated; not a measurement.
{"formula": "Ca3Ag2AuIn3", "space_group": "P-62m", "property": "Bader charges", "method": {"name": "r²SCAN, with Bader's analysis of the density", "program": "our DFT code", "known_error": "In our tests on over 100 crystals, our DFT code's and VASP's mean charges of an element differed by 0.01 e in the median, and by about 0.3 e at most, in perchlorates, where our DFT code's match a calculation with all the electrons."}, "notes": ["A Bader charge is not an oxidation state: in a salt it's usually smaller, and in an alloy it also counts how the atoms share the space.", "Our own script averages the atoms' charges, and gives any maximum of the density on a bond between two like atoms of a non-metal or metalloid to those atoms.", "Electrons between the atoms, as in an electride, count as an atom's unless the density has a maximum there.", "The values leave out spin–orbit coupling."], "structure": {"cell": {"a": 7.822, "c": 4.115}, "sites": [["Ca", "3f", 0.4013, 0, 0], ["Ag", "2d", "1/3", "2/3", 0.5], ["Au", "1a", 0, 0, 0], ["In", "3g", 0.7432, 0, 0.5]], "relaxed_in": "r²SCAN", "starting_structure": "a calculated one from the Open Quantum Materials Database"}, "values": {"mean_charges_e": {"Ca": 1.38, "Ag": -1.11, "Au": -1.32, "In": -0.2}, "mean_basin_volumes_Å3": {"Ca": 14.7, "Ag": 31.1, "Au": 28.0, "In": 27.9}}, "ground_state": {"method": "r²SCAN", "program": "our DFT code", "energy_above_hull_meV_per_atom": 27, "magnetic_order": "none"}, "run_times": {"this_property": ["Our DFT code, r²SCAN single point with Bader charges (9 atoms, 588 k-points): 34 s on 4 vCPUs (AMD EPYC)."]}}